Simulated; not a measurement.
{"formula": "Ba4BiOTe", "space_group": "Cmcm", "property": "electric field gradients and quadrupole couplings", "method": {"name": "r²SCAN+rVV10", "program": "dft", "known_error": "In our tests on 74 crystals, 83 quadrupole couplings of various elements lay typically 10% from the measured ones, and within 25% four times in five, though small ones can be far off."}, "notes": ["The gradients are for atoms at rest. Vzz is the tensor's principal value of largest size. A coupling is the size of eQVzz/h, for the isotope's tabulated quadrupole moment Q (Stone, IAEA, INDC(NDS)-0833, 2021, and for Bi arXiv:2503.19488). A site's number counts its element's sites in the structure's order. The gradients are calculated with harder PAW data than usual, which can change the gradients at elements other than Bi by about a tenth.", "Spin–orbit coupling is left out, which can move the gradients at and beside Bi and Te. In our tests it moved some heavy elements' by next to nothing, and Bi's in Bi₂Se₃ by over half.", "At Ba1, Ba2, Ba3, O and Te, a coarser mesh of k-points may change the gradient by up to a quarter, or by 0.04 × 10²¹ V/m² where it is small."], "caution": "Some of these results are doubtful; see the notes after them.", "structure": {"cell": {"a": 7.333, "b": 19.027, "c": 7.269}, "sites": [["Ba", "4c", 0, 0.0682, 0.25], ["Ba", "4c", 0, 0.4154, 0.25], ["Ba", "8d", 0.25, 0.25, 0], ["Bi", "4c", 0, 0.8875, 0.25], ["O", "4c", 0, 0.2795, 0.25], ["Te", "4c", 0, 0.6125, 0.25]], "relaxed_in": "r²SCAN+rVV10", "starting_structure": "a calculated one from the Alexandria database"}, "values": {"sites": {"Ba1": {"Vzz_1e21_V_per_m2": -5.17, "asymmetry": 0.15, "isotope": "137Ba", "quadrupole_coupling_size_MHz": 29.5, "highest_NQR_line_MHz": 14.8}, "Ba2": {"Vzz_1e21_V_per_m2": -7.69, "asymmetry": 0.95, "isotope": "137Ba", "quadrupole_coupling_size_MHz": 43.9, "highest_NQR_line_MHz": 25.0}, "Ba3": {"Vzz_1e21_V_per_m2": -22.4, "asymmetry": 0.46, "isotope": "137Ba", "quadrupole_coupling_size_MHz": 128, "highest_NQR_line_MHz": 66.1}, "Bi": {"Vzz_1e21_V_per_m2": 9.0, "asymmetry": 0.42, "Vzz_axis": "along c", "isotope": "209Bi", "quadrupole_coupling_size_MHz": 91.9, "highest_NQR_line_MHz": 15.1}, "O": {"Vzz_1e21_V_per_m2": 2.65, "asymmetry": 0.11, "isotope": "17O", "quadrupole_coupling_size_MHz": 1.64, "highest_NQR_line_MHz": 0.492}, "Te": {"Vzz_1e21_V_per_m2": -4.18, "asymmetry": 0.72}}}, "ground_state": {"method": "r²SCAN+rVV10", "program": "dft", "energy_above_hull_meV_per_atom": 70, "magnetic_order": "none"}, "notes_on_the_results": {"notes": ["By Löwdin's projections, Bi's p orbital along the axis of Vzz holds 1.30 electrons, and the two across it 1.31 each on average. These counts move charge from anions to cations, so they compare only between sites with like neighbours, and to about 0.03 electron. In our tests an imbalance of under 0.2 electron followed the gradient poorly.", "Where the asymmetry is near 1, Vzz's sign and axis say little."]}, "run_times": {"this_property": ["r²SCAN+rVV10 single point with electric field gradients, 2 runs (14 atoms, 800 eV cutoff): 34 s (200 k-points) and 93 s (420 k-points) on 16 vCPUs.", "r²SCAN+rVV10 single point (14 atoms, 200 k-points): 20 s on 16 vCPUs (AMD EPYC).", "Together these used 39 vCPU-minutes."]}}